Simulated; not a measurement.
{"formula": "MnI2", "space_group": "P-3m1", "property": "relaxed structure and ground state", "method": {"name": "BEEF-vdW", "program": "VASP 6.6.1", "in_general": "The crystal is relaxed with density functional theory in VASP, a plane-wave PAW code, using BEEF-vdW, a nonlocal van der Waals functional that was trained on molecules, solids and surfaces, with spin. DFT starts from a learned potential's guess (PET-MAD or PET-OMat) where that lies near the starting structure, and from the starting structure too where the guess goes far. A few collinear magnetic orders are tried wherever a moment survives, and the relaxation keeps the starting symmetry unless such an order lowers it. All this is at 0 K, for perfectly ordered crystals, without zero-point energy, spin–orbit coupling or a Hubbard U. VASP gives the energies, forces and stresses, and our own optimiser moves the atoms and the cell, with the stress corrected for the finite cutoff.", "caveats": ["Spin–orbit coupling, which is left out, may narrow this gap. In our tests on 207 iodides, pooled over methods from PBE and r²SCAN to hybrids and G₀W₀, it took 0.2 eV off the gap in the median, and up to 0.5."]}, "caution": "Some of these results are doubtful; see the notes after them.", "structure": {"cell": {"a": 4.215, "c": 7.274}, "sites": [["Mn", "1a", 0, 0, 0], ["I", "2d", "1/3", "2/3", 0.2294]], "relaxed_in": "BEEF-vdW", "starting_structure": "a calculated one from the Materials Project", "before_relaxation": {"space_group": "P-3m1", "cell": {"a": 4.169, "c": 7.146}, "sites": [["Mn", "1a", 0, 0, 0], ["I", "2d", "1/3", "2/3", 0.2309]]}}, "values": {"volume_Å3_per_atom": 37.3, "density_g_per_cm3": 4.58, "formation_energy_eV_per_atom": -0.572, "band_gap_eV": 1.84, "least_direct_gap_eV": 1.87, "magnetic_order": "antiferromagnetic", "net_spin_moment_μB_per_formula_unit": 0.0, "largest_atomic_spin_moment_μB": 4.5}, "measured": ["Measured at an unlisted temperature: a = 4.160 Å and c = 6.820 Å (Wyckoff, Crystal Structures, volume 1, 1963; COD 9009110). The relaxed volume is 9.5% larger. Only the cell is compared, since that entry's coordinates are uncertain."], "notes_on_the_results": {"notes": ["Relaxed MnI₂: space group P-3m1, 3 atoms in the primitive cell, 37.30 Å³ per atom, 4.58 g/cm³", "Neighbours: Mn has 6 I at 2.95 Å [MnI₆ octahedron]. I has 3 Mn at 2.95 Å.", "The strongest bonds, judged by their lengths, form layers, and the shortest contact between those is I–I at 4.63 Å.", "Formation energy: −0.572 eV per atom, from α-Mn (space group I-43m, taken as ferrimagnetic, unlike the real metal) and solid I₂ (space group Cmce).", "Magnetism: antiferromagnetic, with no net moment. Spins are opposed in 2/3 of the Mn–Mn pairs at 4.21 Å. The spins form (110) layers 2.1 Å apart, two up and two down. The moments within atomic spheres, whose radii are about 0.4 of each atom's shortest bond and so grow with it, are Mn ±4.50 μB.", "This is the lowest state found from six collinear starts. On the structure relaxed from parallel spins, rougher runs with fewer k-points give the states these energies in meV per Mn, by the share of Mn–Mn pairs that are opposed: this order (2/3 at 4.22 Å, none at 7.28 Å and 1/3 at 7.31 Å), −9.3; 2/3 at 4.22 Å, all at 7.28 Å and 1/3 at 7.31 Å, −9.2; 2/3 at 4.22 Å, none at 7.28 Å and 2/3 at 7.31 Å, −8.0; 2/3 at 4.22 Å, all at 7.28 Å and 2/3 at 7.31 Å, −7.7; parallel, 0. With each relaxed and with the full k-points, this state lies 9.2 meV per Mn below parallel spins. The list leaves out further states, from −1.7 up.", "By our own fit to the orders' energies, the Mn–Mn pairs at 4.22 Å favour opposed spins, yet this order has 1/3 of them parallel. So a non-collinear order, which this search leaves out, may be lower.", "This order strains the crystal by up to 0.2%, which is averaged out in the structure above.", "Band gap (BEEF-vdW): 1.84 eV, indirect. The least direct gap is 1.87 eV. That is in the zone of the magnetic cell, which is 4 times as large as the crystal's primitive cell and folds its bands. Spin–orbit coupling, which is left out, may narrow this gap. In our tests on 207 iodides, pooled over methods from PBE and r²SCAN to hybrids and G₀W₀, it took 0.2 eV off the gap in the median, and up to 0.5."], "on_the_method": {"caveats": ["By our own fit to the orders' energies, the Mn–Mn pairs at 4.22 Å favour opposed spins, yet this order has 1/3 of them parallel. So a non-collinear order, which this search leaves out, may be lower."]}}, "run_times": {"this_calculation": ["VASP, BEEF-vdW single point, 10 runs (spin-polarised, light settings): from 16 s (3 atoms, 72 k-points) to 3.0 min (12 atoms, 48 k-points) on 16 vCPUs, summing to 10 min.", "The learned potential PET-OMat, finite-difference Hessian to precondition DFT's relaxation, 5 runs: from 8 s (12 atoms) to 10 s (3 atoms) on 4 vCPUs (Intel Xeon), summing to 44 s.", "VASP, BEEF-vdW relaxation, 5 runs (spin-polarised): from 86 s (3 atoms, 75 k-points, 4 steps) to 13 min (12 atoms, 48 k-points, 3 steps) on 16 vCPUs, summing to 24 min.", "VASP, BEEF-vdW single point with band energies (12 atoms, 48 k-points, bands at 228 k-points, spin-polarised): 32 min on 16 vCPUs (AMD EPYC).", "Together these used 18 vCPU-hours."]}}